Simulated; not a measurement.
{"formula": "LiCuInF6", "space_group": "P4_2nm", "property": "altermagnetism and spin splitting", "method": {"name": "r²SCAN+U (U = 3 eV on Cu)", "program": "dft", "known_error": "Its classing of a given order agreed with a second analysis for all 137 antiferromagnets in our tests, so it is as sure as the calculated order and structure."}, "notes": ["In the calculated order, spins are opposed in half of the Cu–Cu pairs at 4.69 Å and in half at 5.85 Å. The real crystal's pattern can be another.", "The remaining notes are on the crystal's structure and ground state.", "In our tests on five chlorides and bromides, the gap in r²SCAN with a U was up to 1.5 eV too narrow. We have tested no fluoride, whose gap may be several eV too narrow.", "r²SCAN+U can choose the wrong magnetic order, or give one to a crystal that really has none."], "values": {"is_altermagnet": false, "largest_spin_moment_within_a_sphere_μB": 0.83, "best_other_order_less_best_altermagnet_meV_per_magnetic_atom": -1.1}, "structure": {"cell": {"a": 4.686, "c": 9.632}, "sites": [["Li", "2a", 0, 0, 0], ["Cu", "2a", 0, 0, 0.3285], ["In", "2a", 0, 0, 0.6601], ["F", "4c", 0.1917, 0.1917, 0.1598], ["F", "4c", 0.2025, 0.2025, 0.4941], ["F", "4c", 0.2095, 0.2095, 0.8266]], "relaxed_in": "r²SCAN+U (U = 3 eV on Cu)", "starting_structure": "a calculated one from the Alexandria database"}, "ground_state": {"method": "r²SCAN+U", "program": "dft", "energy_above_hull_meV_per_atom": 20, "magnetic_order": "antiferromagnetic"}, "notes_on_the_results": {"notes": ["It isn't an altermagnet, since a translation takes one spin's atoms to the other's, which makes the two spins' bands the same at every k-point. Of the orders that were searched, the best altermagnet lies 1.1 meV per Cu higher."]}}